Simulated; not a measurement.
{"formula": "CaY4Pt5", "space_group": "P4/mmm", "property": "orbital make-up of the electronic states", "method": {"name": "r²SCAN, with Löwdin's projections of the states", "program": "our DFT code", "known_error": "In our tests on 61 crystals, our DFT code and VASP agreed within 0.05 eV on a centre and 1 point on a share nine times in ten, but another choice of orbitals often changes a share by 10 to 60% of itself, and typically moves a centre by 0.1 eV, or by 0.3 for an early metal's d and 0.7 for a metal's p."}, "notes": ["Our DFT code projects the states on free atoms' orbitals, made orthogonal by Löwdin's method, and our own script averages over energy, so counts and shares are approximate.", "A shell's centre is the mean energy of the middle 80% of its filled states, over all its element's atoms, and its marks are the means around their 10% and 90% points. Its count includes its share of the bonds, so a formally empty shell has one too.", "Energies are from the Fermi level, and states are counted down to −12 eV, or −17 for Y 4d. A shell may have gaps between its marks, so its centre is a mean and needn't be a level. Weight in a distant band can pull a mark far out, and the centre too.", "Densities of states are of both spins, and are converged to about 5%, except beside narrow peaks and in dips. Those at the Fermi level are averaged over about 0.1 eV, so beside a steep edge they take in its tail.", "The rest of the states lies in shells that aren't named, such as most elements' outer s, or in no orbital, as between the atoms. Most metals' empty p shells aren't projected on, so their neighbours' counts and shares take in part of that weight.", "The empty d shell of Ca is projected on for the shares, and not for the counts.", "The d shells of Ca and Y are wide enough to take in part of the neighbours' states, so their weight in the filled states and at the Fermi level can be too high.", "These states are calculated without spin–orbit coupling, which would split Pt 5d."], "structure": {"cell": {"a": 3.479, "c": 17.479}, "sites": [["Ca", "1a", 0, 0, 0], ["Y", "2g", 0, 0, 0.2001], ["Y", "2g", 0, 0, 0.4005], ["Pt", "1d", 0.5, 0.5, 0.5], ["Pt", "2h", 0.5, 0.5, 0.1093], ["Pt", "2h", 0.5, 0.5, 0.3021]], "relaxed_in": "r²SCAN", "starting_structure": "a calculated one from the Alexandria database"}, "values": {"filled_shells": {"Y 4d": {"electrons_per_atom": 2.1, "centre_eV": -3.14, "lower_mark_eV": -5.0, "upper_mark_eV": -0.4}, "Pt 5d": {"electrons_per_atom": 9.1, "centre_eV": -3.38, "lower_mark_eV": -4.4, "upper_mark_eV": -2.2}}, "states_at_the_fermi_level_per_eV_per_atom": 0.48, "mean_states_per_eV_per_atom_in_ranges_from_the_fermi_level": {"−1.5 to 0 eV": 0.35, "−0.3 to 0 eV": 0.46, "0 to 0.3 eV": 0.49, "0 to 1.5 eV": 0.64}, "shares_at_the_fermi_level_percent": {"Y 4d": 43, "Pt 5d": 20, "Ca 3d": 7, "the rest": 30}, "states_at_the_fermi_level_per_eV_per_atom_of_its_element": {"Ca 3d": 0.34, "Y 4d": 0.51, "Pt 5d": 0.19}}, "ground_state": {"method": "r²SCAN", "program": "our DFT code", "energy_above_hull_meV_per_atom": 52, "magnetic_order": "none"}, "notes_on_the_results": {"notes": ["Within 1.5 eV of the Fermi level the density of states, per eV and atom and averaged over about 0.1 eV, is highest (0.97) at the upper end of that range. Within 1.5 eV of the Fermi level it is lowest (0.21) at −1.00 eV."]}, "run_times": {"this_property": ["Our DFT code, r²SCAN single point with density of states, 2 runs (10 atoms, 300 k-points, 1,444-point k-mesh for the density of states): 28 to 45 s each on 16 vCPUs (Intel Xeon).", "Of these, the runs added for the analysis of the shells (methods run: r²SCAN) used 7.5 vCPU-minutes.", "Of these, the runs added for the analysis of the Fermi level (methods run: r²SCAN) used 12 vCPU-minutes.", "A calculation may also rest on runs that weren't added for it."]}}